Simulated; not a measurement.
{"formula": "Ni9AlSb2", "space_group": "P4/mmm", "property": "electric field gradients and quadrupole couplings", "method": {"name": "r²SCAN", "program": "our DFT code", "known_error": "In our tests on 74 crystals, 83 quadrupole couplings of various elements lay typically 10% from the measured ones, and within 25% four times in five, though small ones can be far off."}, "notes": ["The gradients are for atoms at rest. Vzz is the tensor's principal value of largest size. A coupling is the size of eQVzz/h, for the isotope's tabulated quadrupole moment Q (Stone, IAEA, INDC(NDS)-0833, 2021). A site's number counts its element's sites in the structure's order.", "Spin–orbit coupling is left out, which can move the gradients at and beside Sb. In our tests it moved some heavy elements' by next to nothing, and Bi's in Bi₂Se₃ by over half.", "The gradient at Ni1, Ni2, Ni3 and Ni4 is less sure than the known error says. In our repeats of gradients over 0.3 × 10²¹ V/m² that passed our other checks, our DFT code's and VASP's sizes differed by over a quarter at 17 of 48 sites of Ni and 12 of 44 of Ir, against 4% of all others."], "caution": "Some of these results are doubtful; see the notes after them.", "values": {"sites": {"Ni1": {"Vzz_1e21_V_per_m2": -4.08, "asymmetry": 0.0, "isotope": "61Ni", "quadrupole_coupling_size_MHz": 16.0, "highest_NQR_line_MHz": 7.98}, "Ni2": {"Vzz_1e21_V_per_m2": -5.51, "asymmetry": 0.1, "isotope": "61Ni", "quadrupole_coupling_size_MHz": 21.6, "highest_NQR_line_MHz": 10.8}, "Ni3": {"Vzz_1e21_V_per_m2": -5.4, "asymmetry": 0.0, "isotope": "61Ni", "quadrupole_coupling_size_MHz": 21.1, "highest_NQR_line_MHz": 10.6}, "Ni4": {"Vzz_1e21_V_per_m2": -4.43, "asymmetry": 0.08, "isotope": "61Ni", "quadrupole_coupling_size_MHz": 17.4, "highest_NQR_line_MHz": 8.69}, "Al": {"Vzz_1e21_V_per_m2": -0.09, "asymmetry": 0.0, "isotope": "27Al", "quadrupole_coupling_size_MHz": 0.329, "highest_NQR_line_MHz": 0.099}, "Sb": {"Vzz_1e21_V_per_m2": 2.4, "asymmetry": 0.0, "Vzz_axis": "along c", "isotope": "121Sb", "quadrupole_coupling_size_MHz": 31.5, "highest_NQR_line_MHz": 9.46}}}, "structure": {"cell": {"a": 3.646, "c": 10.841}, "sites": [["Ni", "1a", 0, 0, 0], ["Ni", "2e", 0, 0.5, 0.5], ["Ni", "2g", 0, 0, 0.3321], ["Ni", "4i", 0, 0.5, 0.1574], ["Al", "1c", 0.5, 0.5, 0], ["Sb", "2h", 0.5, 0.5, 0.3256]], "relaxed_in": "r²SCAN", "starting_structure": "a calculated one from the Alexandria database"}, "ground_state": {"method": "r²SCAN", "program": "our DFT code", "energy_above_hull_meV_per_atom": 17, "magnetic_order": "none"}, "notes_on_the_results": {"notes": ["By Löwdin's projections, Sb's p orbital along the axis of Vzz holds 1.17 electrons, and the two across it 1.19 each on average. These counts move charge from anions to cations, so they compare only between sites with like neighbours, and to about 0.03 electron. In our tests an imbalance of under 0.2 electron followed the gradient poorly.", "At Ni1, Ni2, Ni3, Ni4 and Al, a coarser mesh of k-points may change the gradient by up to a quarter, or by 0.04 × 10²¹ V/m² where it is small."]}, "run_times": {"this_property": ["Our DFT code, r²SCAN single point with electric field gradients (12 atoms, 1,296 k-points): 17 s on 16 vCPUs (AMD EPYC).", "Our DFT code, r²SCAN single point with electric field gradients (12 atoms, 588 k-points): 38 s on 4 vCPUs (AMD EPYC).", "Our DFT code, r²SCAN single point (12 atoms, 588 k-points): 38 s on 4 vCPUs (AMD EPYC).", "Together these used 9.6 vCPU-minutes."]}}